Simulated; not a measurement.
{"formula": "CaSnSb", "space_group": "P4/nmm", "property": "Mössbauer parameters", "of": {"nucleus": "121Sb"}, "method": {"name": "r²SCAN+rVV10", "program": "dft", "known_error": "In our tests its isomer shifts missed 16 measured ones by 0.5 mm/s on average, and its quadrupole couplings missed 83 measured ones of various elements, three of them Sb's, by 10% in the median."}, "notes": ["The parameters are for atoms at rest. Velocities are for the γ ray of 37.13 keV. The coupling is eQVzz, for the ground level's tabulated quadrupole moment Q of −543 mb (Stone, IAEA, INDC(NDS)-0833, 2021).", "The isomer shift is against InSb, from the density at the nucleus by a straight line that is fitted to the measured shifts of 16 sites. In our tests that line put InSb itself at +0.47 mm/s, and not at zero. How well it ranks similar crystals hasn't been tested.", "Spin–orbit coupling is left out, which can move the gradients at and beside Sn and Sb. In our tests it moved some heavy elements' by next to nothing, and Bi's in Bi₂Se₃ by over half."], "structure": {"origin_choice": 2, "cell": {"a": 4.438, "c": 9.356}, "sites": [["Ca", "2c", 0.25, 0.25, 0.175], ["Sn", "2c", 0.25, 0.25, 0.5366], ["Sb", "2c", 0.25, 0.25, 0.8319]], "relaxed_in": "r²SCAN+rVV10", "starting_structure": "a calculated one from the Alexandria database"}, "values": {"sites": {"Sb": {"isomer_shift_mm_per_s": 0.62, "quadrupole_coupling_mm_per_s": -11.64, "Vzz_1e21_V_per_m2": 26.6, "asymmetry": 0, "Vzz_axis": "along c (towards a neighbouring Sn)"}}}, "ground_state": {"method": "r²SCAN+rVV10", "program": "dft", "energy_above_hull_meV_per_atom": 44, "magnetic_order": "none"}, "notes_on_the_results": {"notes": ["By Löwdin's projections, Sb's valence shell holds 1.58 s and 3.97 p electrons, of which the p orbital along the axis of Vzz holds 1.09 electrons, and the two across it 1.44 each on average. These counts move charge from anions to cations, so they compare only between sites with like neighbours, and to about 0.03 electron. In our tests such counts followed large changes of a gradient, but not always those of about 10%. In a few test crystals an s electron was worth about −19 mm/s of shift, and a p electron +1."]}, "run_times": {"this_property": ["r²SCAN+rVV10 single point with electric field gradients (6 atoms, 2,028 k-points): 10 s on 16 vCPUs (AMD EPYC).", "r²SCAN+rVV10 single point with electric field gradients (6 atoms, 980 k-points): 20 s on 4 vCPUs (AMD EPYC).", "r²SCAN+rVV10 single point (6 atoms, 486 k-points): 23 s on 4 vCPUs (AMD EPYC).", "Together these used 5.5 vCPU-minutes."]}}